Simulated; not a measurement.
{"defect": "a vacancy of S", "passivant": "OH", "place": "1.5 Å into the monolayer MoS₂ from interface 1, monolayer MoS₂ under amorphous HfO₂", "stack": "amorphous HfO₂ on monolayer MoS₂", "series": ["the passivants of one S vacancy (at S7, a vacancy of S) in a stack of amorphous HfO₂ on monolayer MoS₂, by the passivant"], "model": "The clean cell has 198 atoms and is 12.7 × 11.0 Å in the plane. It repeats 6 Å of monolayer MoS₂ and 13 Å of amorphous HfO₂, with no vacuum. The periodic stack alternates unstrained monolayer MoS₂ with amorphous HfO₂, whose outermost O atoms are 11 Å apart, across van der Waals gaps. One S atom has a weak bond of 2.9 Å to an exposed Hf. The oxide's faces have 2.9 hydroxyl groups per nm². The oxide was melted and quenched alone, between flat walls, on the learned potential NEP89, and then annealed on the learned potential PET-MAD, while a restraint kept the film from polarising along the normal. This one was chosen from 8 that r²SCAN+rVV10 relaxed, by their energies, gaps, built-in fields and odd coordinations. r²SCAN+rVV10 aged it by keeping whichever of 252 local disturbances lowered it without ordering the glass further, and relaxed its atoms and its period. It is one model of many possible local structures.", "method": "Plane-wave PAW DFT in our DFT code, with waves that fade out about a cutoff of 510 eV and end at 561, the one k-point (¼, ¼, ¼) and 0.01 eV of Gaussian smearing. The meta-GGA r²SCAN and the screened hybrid HSE06 each relaxed all the atoms, at a fixed lattice. In this stack r²SCAN has rVV10 and HSE06 has D3(BJ), and the others have no dispersion. In the model that corrects for periodic images, the sheet has its bulk crystal's permittivities over one layer's spacing, and a further 0.6 Å of vacuum, with smoothed edges, parts it from the insulator on each side. That width was fitted to the far atoms' potentials in 58 charged states of such stacks with glasses, and in five with h-BN. The learned potential PET-MAD, which knows no charge, relaxed 48 starts of the bare defect and 80 with the passivant, and proposed their forms. Rough neutral single points, and then the relaxed states' orbitals, suggested which charges could be stable with the Fermi level between about -0.2 and 2.4 eV on HSE06's scale below. No charge past ±4 was tried, nor past ±2 in a cell that differs from the clean one only by an O atom or an added H. r²SCAN relaxed the likeliest forms, and any that were built by rule, with the charge +4, +3, +2, +1, 0, −1, −2, −3 or −4 when bare and +1, 0 or −1 with the passivant. In each charge that the bare defect or the passivated one held, it also relaxed any new form among the lowest two that another learned potential found from those forms and 32 or more distortions. For the bare and the passivated defect that search had two rounds, whose starts and forms are counted together, repeats included. The second had more and other distortions, and handed up to twice as many forms to r²SCAN. Where the sheet had slid so far as to carry the defect to another site, a further start had it put back. HSE06 relaxed the lowest of them, and further starts. Each charge's lowest state was then solved again with a free spin and a search for lower electronic states. A charge counts only if it stays at the defect, and its periodic images are removed by this study's own solution of Komsa and Pasquarello's model for layered dielectrics. The single points are only of the charges that HSE06 holds. So small a cell can't show a shallow level. A layer's band edges are calculated apart, in the same functional on a k-mesh, and lined up by the potential at its inner atoms. They are the bulk material's, and lack a thin layer's confinement, though a monolayer's are those of the lone sheet. A crystal's have r²SCAN's shift from spin–orbit coupling, which nothing else has, and a glass's lie in the tails of its bands. No energy has vibrations or temperature.", "known_errors": "Against 10 measured activation energies of H₂'s reaction with dangling bonds and of the H's loss, with zero-point terms, HSE06 was 0.35 eV off on average (16% of their size). That missed our marks, but beat predicting no change between like cases. The others' mean misses were: HISS 0.36 eV (17%), r²SCAN 0.39 eV (18%). At the Si and Ge of a channel, its barriers counted from H₂ in the gas were on average 0.33 eV too low (21%), and its energies to free an H atom 0.48 eV too high (18%). Some of the measured barriers count from H₂ dissolved in the oxide, which could move that first error by 0.1 eV (6%) either way. Those are all in Si, SiGe, SiC or SiO₂, and no other material's, passivant's or step's energy was checked. r²SCAN's anharmonic X–H stretches were on average 2.6% from 12 measured ones, some of them on free surfaces. That failed our check, as it did no better between like cases than predicting no change. Against 10 measured levels of dangling bonds at Si and SiC under SiO₂, HSE06 was 0.58 eV off on average (28% of the gap). That failed our check, as it did no better between like cases than predicting no change. On Si its +1/0 levels were on average 0.31 eV too low (28%), and its 0/−1 levels 0.13 eV too high (12%). On SiC those of a C adatom over a second-layer C, which may not be the measured centre, were 2.01 eV too high (62%). Against 46 measured levels of main-group defects in bulk crystals, placed in the middle of such stacks' channels, HSE06 gave a value for 43, and was 0.13 eV off on average (7% of the gap). That missed our marks, but beat predicting no change between like cases. Against 24 measured levels of transition metals placed likewise, HSE06 was 0.18 eV off on average (13% of the gap). That passed our check. Against 9 measured levels in insulators, which are less surely assigned, HSE06 gave a value for 7, and was 0.54 eV off on average (8% of the insulator's calculated gap), mostly too low. That missed our marks, but beat predicting no change between like cases. Against 36 measured valence offsets at insulators, HSE06 was 0.73 eV off on average (36% of their size), mostly too low. That missed our marks, but beat predicting no change between like cases. HSE06's isotropic hyperfine couplings were a median of 22% from 9 measured ones. That missed our marks, but beat predicting no change between like cases. A 4×4 k-mesh moved r²SCAN's formation energies of seven defects by up to 0.03 eV (about 1%) in a stack on Si that is 12 Å wide, and a Si vacancy's by 0.18 eV (about 5%) in one of 11 Å. The search for forms had one round unless the method says two, and it can miss a lower one, above all in a glass. After one round, a harder search put some charge over 0.1 eV lower in r²SCAN in 18 of 70 random defects, by 0.55 eV on average (19% of those formation energies) and up to 1.3. After two, a third round did so in 8 of 50 others, by 0.47 eV on average (23% of those formation energies) and up to 1.0. A state with fewer than two unpaired electrons had our DFT code's light search for lower electronic states, and its standard one lowered none of 180 such states. In 139 defects, VASP's r²SCAN levels on the same structures differed by 0.02 eV on average (0.8% of the first layer's HSE06 gap). In 73 cases drawn at random, a wider search from another seed found a passivated form over 0.1 eV lower in r²SCAN for 21, by up to 3.44 eV (74% of its binding energy). In 69 cases, VASP's r²SCAN binding energy on the same structures differed by 0.03 eV on average (0.5%).", "notes": ["In HSE06's charge +1 the group has come apart, as H200 has left it.", "Bare: In r²SCAN charge −1 lies 0.12 eV lower, by its relaxation alone, once the defect has moved to a site nearby, which isn't counted here.", "Bare: HSE06's charge −1 has opposed spins, and is a broken-symmetry state.", "With the passivant: In r²SCAN charge +1 lies 0.30 eV lower, by its relaxation alone, once the defect has moved to a site nearby, which isn't counted here.", "With the passivant: Other charges were tried only in r²SCAN, which gave none that HSE06 took up. This cell can't show a shallow level."], "conventions": "Edges, levels and orbitals count from each functional's own valence edge of monolayer MoS₂, where that layer comes nearest to the bare defect. A built-in field makes that edge vary with depth, which moves any energy that changes the charge. A binding energy is what it takes to remove the passivant, and a reaction energy is negative where passivation gives energy off. An energy at an edge or at mid-gap has the Fermi level there in monolayer MoS₂, and each defect in its lowest held charge. Atoms keep their numbers in the clean stack, added ones follow those, and z runs across the layers. Each near atom is at its periodic image nearest the defect, so a bond may cross the cell's edge. An IAO charge is an atom's charge in our DFT code's intrinsic atomic orbitals.", "band_edges_eV": {"HSE06": {"monolayer MoS₂": {"valence": 0.0, "conduction": 2.12}, "amorphous HfO₂": {"valence": -0.82, "conduction": 4.74}}, "HISS": {"monolayer MoS₂": {"valence": 0.0, "conduction": 2.14}, "amorphous HfO₂": {"valence": -1.25, "conduction": 5.1}}, "TASK": {"monolayer MoS₂": {"valence": 0.0, "conduction": 1.76}, "amorphous HfO₂": {"valence": -0.36, "conduction": 4.96}}, "r²SCAN": {"monolayer MoS₂": {"valence": 0.0, "conduction": 1.73}, "amorphous HfO₂": {"valence": -0.41, "conduction": 4.0}}}, "binding_energy_eV": {"against a free OH radical": {"with both in charge +1": {"HSE06": 7.08, "HISS": 6.98}, "at the valence edge": {"HSE06": 7.08, "HISS": 6.98, "r²SCAN": 6.99}, "at mid-gap": {"HSE06": 6.21, "HISS": 6.13, "r²SCAN": 6.12}, "at the conduction edge": {"HSE06": 4.34, "HISS": 3.86, "r²SCAN": 4.83}}}, "reaction_energy_at_mid-gap_eV": {"exchanging atoms with O₂ molecules and H₂ molecules": {"HSE06": -5.82, "HISS": -5.9, "r²SCAN": -5.67}, "from H₂O, giving off 1/2 H₂": {"HSE06": -3.21, "HISS": -3.14, "r²SCAN": -3.18}}, "effect on the gap of monolayer MoS₂": {"bare, it has a deep level in the gap; with the passivant, it has the charge +1 across the gap, as a fixed charge or an ionised donor": ["HSE06", "HISS", "r²SCAN"]}, "lowest_held_charges_as_the_Fermi_level_rises_through_that_gap": {"bare": {"HSE06": ["+1", "0", "−1", "−2"], "HISS": ["+1", "0", "−1", "−2"], "TASK": ["+1", "0", "−1"], "r²SCAN": ["0", "−1"]}, "passivated": {"HSE06": ["+1"], "HISS": ["+1"], "r²SCAN": ["+1"]}}, "charge_transition_levels_eV": {"bare": {"+1/0": {"HSE06": 0.19, "HISS": 0.22, "TASK": 0.19}, "0/−1": {"HSE06": 1.43, "HISS": 1.18, "TASK": 1.46, "r²SCAN": 1.3}, "−1/−2": {"HSE06": 1.99, "HISS": 1.91, "TASK": 2.01, "r²SCAN": 1.82}}, "passivated": "No deep level was found."}, "agreement_of_the_functionals": {"spread_of_the_binding_energy_at_mid-gap": "0.09 eV, or 1% of HSE06's binding energy", "all_give_the_reaction_with_the_elements_one_sign": true, "all_give_one_effect_on_the_gap": true}, "bare_at_mid-gap_in_HSE06": [{"charge": "0", "net_spin_moment_mu_B": 0, "atoms": [{"atom": "Mo20", "bonds_angstrom": {"S8": 2.354, "S11": 2.37, "S22": 2.374, "S21": 2.376, "S10": 2.379}, "iao_charge": 0.38, "iao_charge_in_the_clean_stack": 0.41}, {"atom": "Mo6", "bonds_angstrom": {"S8": 2.355, "S3": 2.372, "S2": 2.374, "S28": 2.376, "S27": 2.381}, "iao_charge": 0.38, "iao_charge_in_the_clean_stack": 0.41}, {"atom": "Mo17", "bonds_angstrom": {"S8": 2.357, "S40": 2.366, "S18": 2.378, "S19": 2.38, "S39": 2.389}, "iao_charge": 0.37, "iao_charge_in_the_clean_stack": 0.41}], "distances_across_the_defect_angstrom": {"Mo20–Mo17": 3.08, "Mo6–Mo17": 3.08, "Mo20–Mo6": 3.09}, "largest_move_of_a_host_atom_angstrom": {"within 5 Å": 0.12, "beyond": 0.08}, "localised_orbitals": [{"eV": -0.14, "spin": "both", "filling": 1.0, "share_on_the_near_atoms": 0.52, "largest_shares": {"Mo17": 0.11, "Mo6": 0.11, "Mo20": 0.1, "S8": 0.05}}, {"eV": 1.78, "spin": "both", "filling": 0.0, "share_on_the_near_atoms": 0.73, "largest_shares": {"Mo17": 0.24, "Mo20": 0.17, "Mo6": 0.17}}, {"eV": 1.82, "spin": "both", "filling": 0.0, "share_on_the_near_atoms": 0.75, "largest_shares": {"Mo6": 0.22, "Mo20": 0.21, "Mo17": 0.14}}], "included_correction_for_periodic_images_eV": 0.0}], "passivated_in_HSE06": [{"charge": "+1", "net_spin_moment_mu_B": 0, "atoms": [{"atom": "O199", "bonds_angstrom": {"Mo17": 2.048, "Mo6": 2.052, "Mo20": 2.055}, "bond_angles_degrees": [95.3, 95.4, 95.6], "iao_charge": -0.69}, {"atom": "H200", "bonds_angstrom": {"O160": 0.964}, "iao_charge": 0.36}], "new_bonds_angstrom": {"Mo6–O199": 2.05, "Mo17–O199": 2.05, "Mo20–O199": 2.05, "O160–H200": 0.96}, "largest_move_of_a_host_atom_angstrom": {"within 5 Å": 0.35, "beyond": 0.28}, "included_correction_for_periodic_images_eV": 0.05, "near_atoms_angstrom": {"O199": [0.99, -0.25, -1.11], "H200": [-0.99, 0.25, 1.11], "O160": [-0.74, 0.37, 2.04], "S2": [-2.11, -0.27, -0.63], "Mo6": [-0.52, -1.13, -2.19], "S10": [-0.54, 2.46, -0.61], "Mo20": [1.0, 1.51, -2.18], "S27": [-0.56, -2.95, -0.62], "Hf69": [-0.14, -1.24, 3.24], "Mo17": [2.51, -1.12, -2.16], "S21": [2.54, 2.46, -0.61], "S39": [2.55, -2.95, -0.59], "S8": [1.0, -0.25, -3.81], "S18": [4.09, -0.25, -0.58], "Hf75": [-2.29, 1.19, 3.34], "O139": [-1.68, 3.02, 2.49], "O128": [-3.85, 0.83, 2.22], "O95": [-0.32, 1.43, 4.4], "O166": [-2.14, -0.62, 4.13]}}], "hydrogen's_vibrations_in_r²SCAN": {"charge": "+1", "stretches_with_only_that_bond's_atoms_moving_per_cm": [{"bond": "O160–H200", "length_angstrom": 0.969, "with_H": {"harmonic": 3626, "anharmonic_fundamental": 3390}, "with_D": {"harmonic": 2640, "anharmonic_fundamental": 2515}}]}, "higher_forms_with_the_passivant": {"charge +1": {"HSE06": [{"eV_higher": 0.16, "net_spin_moment_mu_B": 0, "new_bonds_angstrom": {"Mo6–O199": 2.06, "Mo17–O199": 2.05, "Mo20–O199": 2.06, "O124–H200": 0.96}, "broken_bonds_angstrom": {"Hf69–O124": 3.25}}], "r²SCAN": [{"eV_higher": 0.17, "net_spin_moment_mu_B": 0, "new_bonds_angstrom": {"Mo6–O199": 2.07, "Mo17–O199": 2.06, "Mo20–O199": 2.06, "O124–H200": 0.97}, "broken_bonds_angstrom": {"Hf69–O124": 3.2}}, {"eV_higher": 0.22, "net_spin_moment_mu_B": 0, "new_bonds_angstrom": {"Mo6–O199": 2.07, "Mo17–O199": 2.06, "Mo20–O199": 2.06, "O124–H200": 0.97}}, {"eV_higher": 0.56, "net_spin_moment_mu_B": 0, "new_bonds_angstrom": {"Mo6–O199": 2.07, "Mo17–O199": 2.07, "Mo20–O199": 2.07, "Hf75–O99": 2.39, "Hf75–O132": 2.21, "Hf77–O160": 2.4, "Hf92–O145": 2.56, "O160–H200": 0.97}, "broken_bonds_angstrom": {"Hf75–O95": 3.18, "Hf75–O160": 3.26, "Hf92–O174": 3.11}}]}}, "charges_tried_and_not_held_with_the_passivant": {"r²SCAN": {"0": "an electron lay in the stack's own empty states, wholly or in part"}}, "run_times": ["r²SCAN relaxation in our DFT code, 25 runs (197 to 198 atoms): 98 to 1,649 s each on 16 vCPUs (AMD EPYC, AMD EPYC 9755, Intel Xeon).", "search of the defect's forms with the learned potential PET-MAD, 4 runs (197 to 199 atoms): 114 to 355 s each on 16 vCPUs (AMD EPYC).", "r²SCAN single point with a search for lower states in our DFT code, 5 runs (197 to 198 atoms): 331 to 1,085 s each on 16 vCPUs (AMD EPYC).", "r²SCAN rough single points on the proposed forms in our DFT code, 7 runs (197 to 199 atoms): 79 to 208 s each on 16 vCPUs (AMD EPYC, AMD EPYC 9755, Intel Xeon 6975P-C).", "relaxations with a learned potential, and not DFT, 10 runs (197 to 199 atoms): 4 to 10 s each on one shared H100.", "HSE06 relaxation in our DFT code (198 atoms): 648 s on 16 vCPUs (AMD EPYC).", "HSE06 single point with a search for lower states in our DFT code, 5 runs (197 to 198 atoms): 58 to 150 s each on one H200.", "HSE06 relaxation in our DFT code, 6 runs (197 atoms): 24 to 48 s each on one H200.", "HSE06 relaxation in our DFT code, 3 runs (197 to 199 atoms): 23 to 43 s each on one H100.", "HISS single point with a search for lower states in our DFT code, 4 runs (197 atoms): 116 to 217 s each on one H200.", "HISS single point with a search for lower states in our DFT code, 2 runs (198 to 199 atoms): 92 to 94 s each on one H100.", "TASK single point with a search for lower states in our DFT code, 5 runs (197 to 198 atoms): 391 to 1,031 s each on 16 vCPUs (AMD EPYC).", "r²SCAN relaxation in our DFT code, 22 runs (198 to 199 atoms): 14 to 69 s each on one H100.", "r²SCAN single point with a search for lower states in our DFT code (199 atoms): 37 s on one H100.", "HSE06 single point with a search for lower states in our DFT code (199 atoms): 60 s on one H100.", "r²SCAN displacements of hydrogen in our DFT code (199 atoms): 309 s on 16 vCPUs (AMD EPYC)."]}